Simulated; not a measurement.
{"property": "hyperfine couplings of a paramagnetic defect, as ESR and ENDOR would see them", "host": "monoclinic ZrO₂", "formula": "ZrO2", "defect": "F on a site of O next to Sr on a site of Zr", "symbol": "F_O–Sr_Zr", "charge": 0, "spin_S": "1/2", "lies_on": "site 2 of O's 2 kinds (3 Zr at a mean 2.09 Å in the crystal)", "method": "Every coupling is calculated by DFT, and not measured, in the plane-wave PAW program VASP 6.6.1 (a patched build), with the tensors as in Szász, Hornos, Marsman and Gali (Phys. Rev. B 88, 075202). Each is under its method's name: the screened hybrid HSE06; DD-PBE0, an unscreened hybrid with a share of 1/ε∞ = 0.206 of exact exchange (with ε∞ from r²SCAN in our DFT code); the meta-GGA r²SCAN; or the GGA PBEsol. With less exact exchange a trapped carrier tends to spread further. The cell has 144 sites, on r²SCAN's lattice from our DFT code, with the Γ point alone, a cutoff of 400 eV and the PAW files F, O, Sr_sv_GW and Zr_sv_GW. The starting structure and the spin came from an earlier search over sites, shapes and spins, in r²SCAN and HSE06 in our DFT code. HSE06 relaxed it at that spin, aiming at forces under 0.05 eV/Å. Each method was then made self-consistent at that one structure and spin, from HSE06's orbitals. The contact term includes VASP's perturbative term for the core's polarisation at F and O, which VASP finds with a GGA's potential in every method. It leaves out the frozen core's polarisation at Sr and Zr. The calculation is scalar-relativistic, with no spin–orbit coupling, and so has no g shift and no orbital term. It has no vibrations either. Nuclear spins, moments and abundances are from EasySpin's table, after Stone (IAEA INDC(NDS)-0658 and 0650).", "lab_check": "For nuclei other than transition-metal guests' own, the method passed its check against 73 measured couplings of 45 centres: HSE06's median error in a coupling's size was 7%, with 65 within 30%. DD-PBE0's was 7%, r²SCAN's 10% and PBEsol's 19%. HSE06's median error in 16 measured quadrupole couplings' sizes was 8%, and 58 of 71 centres had the point group of their source's model. Signs weren't checked, and many of the measured values were read from abstracts or from others' tables. Another 8 measured centres have no finished calculation.", "known_error": "In tests in HSE06 on a few centres, the largest coupling of the atom with the most spin changed by up to 7% in a cell twice as large (5 centres, in SiC, AlN, Si₃N₄ and HfO₂), by up to 3% with a higher cutoff and finer grids (9 centres), and by under 1% when relaxed further (10). In the first two of those tests, weaker couplings changed by up to 11% and 6%. All of those were at the Γ point. For five more centres in smaller cells of InGaZnO₄, In₂O₃ and ZnO, three of them at a mean-value point, the higher cutoff and finer grids changed none by over 4%. In narrower gaps the spin reaches further, and the errors are larger: for Se⁺ in Si, in PBEsol, 512 sites on a mesh changed the nearest Si's coupling by about 20%, and a weaker one by over a factor of two. Each PAW file was tested on a few small radicals or free ions, against all-electron X2C in PySCF in the same functional, with the coupling's operator by our own code. Each isotope below has VASP's error in a for the worst test with s-like spin, and for the worst with pure p or d spin, whose a comes from polarisation alone, where there was such a test. Those errors are percentages of the all-electron HSE06 value, and a positive one lies on the side away from zero. With p or d spin, much of r²SCAN's and PBEsol's difference from HSE06 in a is this error in the core's treatment, so b and the atoms' spins compare the functionals more fairly. The field gradients weren't tested in that way. Quadrupole couplings of B, Zn, Ga, Ge and In may be somewhat off. Searching 61 defects again, with three times the random moves, found a lower state at 7 of their 183 stable charges (4%).", "definitions": "Couplings are for H = S·A·I, with the state's whole spin S, and include the sign of the isotope's magnetic moment. The isotropic part a is the contact term. The axial part b is half of the dipolar principal value of largest size, so an axial tensor has a + 2b along its axis and a − b across it. At g = 2, 28.0 MHz splits a line by 1 mT. Vzz is the electric field gradient's principal value of largest size, and η is |Vxx − Vyy|/|Vzz|. In the methods other than HSE06, b and Vzz are from the principal values whose axes lie nearest to HSE06's. An atom's spin is the net spin, in electrons, of all the space that is nearer to it than to any other atom, so a vacancy's is shared among its neighbours. The parts by angular momentum are those within its PAW sphere, which misses much of a diffuse orbital and can take in some of a neighbour's. Places are in Å from the defect's middle. They and the axes are in the Cartesian frame of the primitive cell below. A small v is a vacancy.", "notes": ["In the search this charge was never the lowest, at any Fermi level in the gap, so it would be seen only out of equilibrium, as after light or irradiation.", "A small a of Zr is rough, and wasn't used in finding the point group. The couplings were calculated with VASP's fine grid doubled. "], "structure_in_HSE06": {"in_words": "One Sr lies on a 7-fold site of Zr, with 1 F at 2.30 Å and 6 O at 2.32 to 2.48 Å. One F lies on a 3-fold site of O, with 2 Zr at 2.09 to 2.23 Å, 1 Sr at 2.30 Å and 3 O at 2.45 to 2.70 Å. Those two atoms are 2.30 Å apart.", "atoms_as_element_x_y_z_spin": ["Sr 0.60 0.91 -0.36 0.02", "F -0.60 -0.91 0.36 0.00", "Zr -2.38 -1.97 0.04 0.00", "Zr 0.27 -1.48 2.33 0.00", "O 1.48 2.40 1.19 0.00", "O -1.56 1.82 -0.74 0.56", "O -0.18 0.03 -2.45 0.00", "O 1.91 2.45 -1.66 0.00", "O -1.50 -2.56 1.94 0.00", "O 2.33 -0.44 -1.46 0.00", "O 1.80 -0.38 1.38 0.00", "O -1.07 -3.36 -0.68 0.00", "O -0.94 0.06 2.94 0.00", "O 1.32 -2.99 1.04 0.00", "O -3.33 -0.32 1.27 0.00", "O -2.94 -0.46 -1.38 0.00", "O -3.41 2.26 -1.62 0.41"]}, "spin_on_all_atoms_by_element": {"HSE06": {"F": 0.0, "O": 1.01, "Sr": 0.02, "Zr": -0.03}, "DD-PBE0": {"F": 0.0, "O": 1.01, "Sr": 0.02, "Zr": -0.03}, "r²SCAN": {"F": 0.0, "O": 1.01, "Sr": 0.02, "Zr": -0.03}, "PBEsol": {"F": 0.0, "O": 1.0, "Sr": 0.02, "Zr": -0.02}}, "isotopes": {"⁸⁷Sr": {"I": "9/2", "γ/2π_MHz/T": -1.851, "Q_barn": 0.305, "natural_abundance_percent": 7.0, "tests_on_radicals": {"with s-like spin": {"all_electron_a_in_HSE06_MHz": -405, "VASP's_error_percent": {"HSE06": -2, "r²SCAN": 24, "PBEsol": -1}}, "VASP's_error_in_b_in_HSE06_percent": 8}}, "¹⁹F": {"I": "1/2", "γ/2π_MHz/T": 40.078, "natural_abundance_percent": 100.0, "tests_on_radicals": {"with s-like spin": {"all_electron_a_in_HSE06_MHz": 999, "VASP's_error_percent": {"HSE06": -1, "r²SCAN": 7, "PBEsol": 0}}, "with pure p spin": {"all_electron_a_in_HSE06_MHz": 153, "VASP's_error_percent": {"HSE06": 32, "r²SCAN": 205, "PBEsol": 59}}, "VASP's_error_in_b_in_HSE06_percent": 1}}, "¹⁷O": {"I": "5/2", "γ/2π_MHz/T": -5.774, "Q_barn": -0.0256, "natural_abundance_percent": 0.038, "tests_on_radicals": {"with s-like spin": {"all_electron_a_in_HSE06_MHz": -275, "VASP's_error_percent": {"HSE06": 3, "r²SCAN": 15, "PBEsol": 6}}, "with pure p spin": {"all_electron_a_in_HSE06_MHz": -58.8, "VASP's_error_percent": {"HSE06": 5, "r²SCAN": 69, "PBEsol": 19}}, "VASP's_error_in_b_in_HSE06_percent": 2}}, "⁹¹Zr": {"I": "5/2", "γ/2π_MHz/T": -3.975, "Q_barn": -0.176, "natural_abundance_percent": 11.22, "tests_on_radicals": {"with pure d spin": {"all_electron_a_in_HSE06_MHz": 241, "VASP's_error_percent": {"HSE06": 16, "r²SCAN": 58}}, "with s-like spin": {"all_electron_a_in_HSE06_MHz": -255, "VASP's_error_percent": {"HSE06": -12, "r²SCAN": -9, "PBEsol": -10}}, "VASP's_error_in_b_in_HSE06_percent": 0}}}, "about_the_shells": "No symmetry was imposed on the runs. The approximate point group has those of the crystal's operations that keep the nearby atoms within 0.07 Å (0.2 Å in a flexible network, if its bonds match), and the main spins and their couplings within 15%, in HSE06 or on a mesh if one was run. Spins and tensors are averaged over it, since the supercell and its k-point often have less symmetry than the defect. Where they split like nuclei by more than that, the group found is too low. A shell is the nuclei of one element that lie about as far from the defect's middle and whose principal values match within about 5% of the largest, by symmetry or by chance. Its values are their mean, and its place, neighbours and axis are those of one of them. Only the defect's own atoms, those with the most spin and the most strongly coupled are given, and none that lies nearly as close to the defect's image in the next cell. The values are for one frozen structure, whose spin can be gathered on fewer atoms than ESR finds. A real centre that hops or tunnels between like distortions shows their average, and one on another of the host's sites may differ.", "approximate_point_group": "C1", "shells": [{"nucleus": "⁸⁷Sr", "count": 1, "role": "the defect's own", "place_Å": "0.60 0.91 -0.36", "from_the_nearest_atom_with_the_most_spin_Å": 2.38, "neighbours": "1 F at 2.30 Å and 6 O at 2.32 to 2.48 Å", "spin_on_each_atom": {"HSE06": 0.017, "DD-PBE0": 0.017, "r²SCAN": 0.017, "PBEsol": 0.018}, "spin_in_its_sphere_in_HSE06": {"s": 0.007, "p": 0.01, "d": 0.01, "f": 0.002}, "isotropic_a_MHz": {"HSE06": -17.1, "DD-PBE0": -16.9, "r²SCAN": -22.3, "PBEsol": -14.2}, "axial_b_MHz": {"HSE06": -5.29, "DD-PBE0": -5.32, "r²SCAN": -5.54, "PBEsol": -5.65}, "principal_values_in_HSE06_MHz": [-27.6, -11.8, -11.7], "axis_of_b_in_HSE06": "0.88 -0.46 0.10", "quadrupole_coupling_eQVzz/h_MHz": {"HSE06": -66.0, "DD-PBE0": -65.7, "r²SCAN": -67.1, "PBEsol": -63.2}, "η_in_HSE06": 0.86}, {"nucleus": "¹⁹F", "count": 1, "role": "the defect's own", "place_Å": "-0.60 -0.91 0.36", "from_the_nearest_atom_with_the_most_spin_Å": 3.1, "neighbours": "2 Zr at 2.09 to 2.23 Å and 1 Sr at 2.30 Å", "spin_on_each_atom": {"HSE06": 0.0, "DD-PBE0": 0.0, "r²SCAN": 0.0, "PBEsol": 0.0}, "isotropic_a_MHz": {"HSE06": -0.76, "DD-PBE0": -0.76, "r²SCAN": -1.24, "PBEsol": -0.78}, "core's_part_of_a_in_HSE06_MHz": -0.07, "axial_b_MHz": {"HSE06": 1.73, "DD-PBE0": 1.73, "r²SCAN": 1.66, "PBEsol": 1.71}, "principal_values_in_HSE06_MHz": [-2.71, 2.7, -2.28], "axis_of_b_in_HSE06": "-0.35 0.87 -0.36"}, {"nucleus": "¹⁷O", "count": 1, "role": "the one with the most spin in HSE06", "place_Å": "-1.56 1.82 -0.74", "neighbours": "2 Zr at 2.05 to 2.12 Å, 1 O at 2.09 Å and 1 Sr at 2.38 Å", "spin_on_each_atom": {"HSE06": 0.558, "DD-PBE0": 0.548, "r²SCAN": 0.529, "PBEsol": 0.483}, "spin_in_its_sphere_in_HSE06": {"s": 0.011, "p": 0.479}, "isotropic_a_MHz": {"HSE06": -55.3, "DD-PBE0": -51.1, "r²SCAN": -83.2, "PBEsol": -37.2}, "core's_part_of_a_in_HSE06_MHz": 77.9, "axial_b_MHz": {"HSE06": -90.2, "DD-PBE0": -88.7, "r²SCAN": -86.0, "PBEsol": -75.7}, "principal_values_in_HSE06_MHz": [-236, 35.7, 34.1], "axis_of_b_in_HSE06": "0.90 -0.18 0.39", "quadrupole_coupling_eQVzz/h_MHz": {"HSE06": -9.14, "DD-PBE0": -8.92, "r²SCAN": -8.35, "PBEsol": -7.24}, "η_in_HSE06": 0.26}, {"nucleus": "¹⁷O", "count": 1, "place_Å": "-3.41 2.26 -1.62", "from_the_nearest_atom_with_the_most_spin_Å": 2.09, "neighbours": "1 O at 2.09 Å and 4 Zr at 2.21 to 2.44 Å", "spin_on_each_atom": {"HSE06": 0.414, "DD-PBE0": 0.414, "r²SCAN": 0.408, "PBEsol": 0.393}, "spin_in_its_sphere_in_HSE06": {"s": 0.012, "p": 0.355}, "isotropic_a_MHz": {"HSE06": -78.7, "DD-PBE0": -74.4, "r²SCAN": -96.1, "PBEsol": -57.7}, "core's_part_of_a_in_HSE06_MHz": 57.8, "axial_b_MHz": {"HSE06": -67.3, "DD-PBE0": -67.1, "r²SCAN": -66.1, "PBEsol": -61.4}, "principal_values_in_HSE06_MHz": [-213, -12.0, -10.9], "axis_of_b_in_HSE06": "0.89 -0.09 0.45", "quadrupole_coupling_eQVzz/h_MHz": {"HSE06": -6.38, "DD-PBE0": -6.38, "r²SCAN": -6.19, "PBEsol": -5.75}, "η_in_HSE06": 0.03}, {"nucleus": "⁹¹Zr", "count": 1, "place_Å": "-2.30 3.50 0.17", "from_the_nearest_atom_with_the_most_spin_Å": 2.05, "neighbours": "7 O at 2.03 to 2.44 Å", "spin_on_each_atom": {"HSE06": -0.018, "DD-PBE0": -0.016, "r²SCAN": -0.016, "PBEsol": -0.012}, "spin_in_its_sphere_in_HSE06": {"s": -0.002, "p": -0.001, "d": -0.013}, "isotropic_a_MHz": {"HSE06": 16.5, "DD-PBE0": 13.9, "r²SCAN": 12.6, "PBEsol": 9.94}, "axial_b_MHz": {"HSE06": 0.81, "DD-PBE0": 0.77, "r²SCAN": 0.73, "PBEsol": 0.64}, "principal_values_in_HSE06_MHz": [18.1, 16.4, 14.9], "quadrupole_coupling_eQVzz/h_MHz": {"HSE06": 30.0, "DD-PBE0": 30.0, "r²SCAN": 30.1, "PBEsol": 29.7}, "η_in_HSE06": 0.39}, {"nucleus": "⁹¹Zr", "count": 1, "place_Å": "-4.06 3.83 -3.02", "from_the_nearest_atom_with_the_most_spin_Å": 3.94, "neighbours": "7 O at 2.04 to 2.31 Å", "spin_on_each_atom": {"HSE06": 0.007, "DD-PBE0": 0.007, "r²SCAN": 0.006, "PBEsol": 0.008}, "spin_in_its_sphere_in_HSE06": {"s": 0.001, "p": 0.002, "d": 0.002}, "isotropic_a_MHz": {"HSE06": -8.94, "DD-PBE0": -8.79, "r²SCAN": -7.33, "PBEsol": -5.61}, "axial_b_MHz": {"HSE06": -3.86, "DD-PBE0": -3.96, "r²SCAN": -4.16, "PBEsol": -4.52}, "principal_values_in_HSE06_MHz": [-16.7, -5.14, -5.03], "axis_of_b_in_HSE06": "0.06 -0.69 0.72", "quadrupole_coupling_eQVzz/h_MHz": {"HSE06": -22.0, "DD-PBE0": -22.0, "r²SCAN": -22.1, "PBEsol": -22.1}, "η_in_HSE06": 0.96}, {"nucleus": "⁹¹Zr", "count": 1, "place_Å": "-1.81 1.12 -2.72", "from_the_nearest_atom_with_the_most_spin_Å": 2.12, "neighbours": "7 O at 1.99 to 2.37 Å", "spin_on_each_atom": {"HSE06": -0.014, "DD-PBE0": -0.013, "r²SCAN": -0.013, "PBEsol": -0.01}, "spin_in_its_sphere_in_HSE06": {"s": -0.003, "d": -0.011}, "isotropic_a_MHz": {"HSE06": 14.3, "DD-PBE0": 13.5, "r²SCAN": 11.6, "PBEsol": 9.4}, "axial_b_MHz": {"HSE06": -1.1, "DD-PBE0": -1.13, "r²SCAN": -1.22, "PBEsol": -1.49}, "principal_values_in_HSE06_MHz": [16.2, 14.6, 12.1], "axis_of_b_in_HSE06": "0.63 -0.21 0.75", "quadrupole_coupling_eQVzz/h_MHz": {"HSE06": -44.7, "DD-PBE0": -44.7, "r²SCAN": -44.2, "PBEsol": -44.1}, "η_in_HSE06": 0.05}, {"nucleus": "⁹¹Zr", "count": 1, "place_Å": "-4.46 0.73 -0.36", "from_the_nearest_atom_with_the_most_spin_Å": 3.12, "neighbours": "7 O at 2.05 to 2.25 Å", "spin_on_each_atom": {"HSE06": -0.004, "DD-PBE0": -0.004, "r²SCAN": -0.004, "PBEsol": -0.003}, "spin_in_its_sphere_in_HSE06": {"s": -0.001, "d": -0.003}, "isotropic_a_MHz": {"HSE06": 4.19, "DD-PBE0": 4.01, "r²SCAN": 4.23, "PBEsol": 4.02}, "axial_b_MHz": {"HSE06": 0.17, "DD-PBE0": 0.15, "r²SCAN": 0.21, "PBEsol": 0.14}, "principal_values_in_HSE06_MHz": [4.52, 4.05, 4.0], "axis_of_b_in_HSE06": "0.49 0.70 -0.51", "quadrupole_coupling_eQVzz/h_MHz": {"HSE06": -22.7, "DD-PBE0": -22.6, "r²SCAN": -22.5, "PBEsol": -22.2}, "η_in_HSE06": 0.37}], "agreement_between_methods": {"about": "Each is against HSE06. The overlap is 1 − Σ|s − s′|/Σ(|s| + |s′|) over all atoms, and is 1 where their spins are the same. The counts and the mean are over the shells above that have a principal value of 5 MHz or more in HSE06, and the mean is of the changes' sizes, in the principal value whose axis lies nearest to that of HSE06's largest. DD-PBE0 has nearly HSE06's share of exact exchange in this host, so their agreement is little test.", "DD-PBE0": {"overlap_of_the_atoms'_spins": 0.99, "shells_with_the_same_sign_of_a": "6 of 6", "same_strongest_shell": true, "mean_change_in_the_largest_principal_value_percent": 4}, "r²SCAN": {"overlap_of_the_atoms'_spins": 0.97, "shells_with_the_same_sign_of_a": "6 of 6", "same_strongest_shell": true, "mean_change_in_the_largest_principal_value_percent": 14}, "PBEsol": {"overlap_of_the_atoms'_spins": 0.91, "shells_with_the_same_sign_of_a": "6 of 6", "same_strongest_shell": true, "mean_change_in_the_largest_principal_value_percent": 21}}, "host_crystal": {"space_group": "P2_1/c", "primitive_cell_Å": ["5.1534 0.0000 -0.0098", "0.0000 5.2249 0.0000", "-0.8617 0.0000 5.2606"], "supercell_matrix": [[-1, -2, -1], [1, -2, 1], [-2, 1, 1]], "nearest_image_Å": 12.5}, "run_times": ["a rough start in PBEsol or PBEsol+U, an HSE06 relaxation, and the couplings in HSE06 and then in the three other methods, in VASP (144 atoms): 8,175 s on 16 vCPUs (AMD EPYC)."]}